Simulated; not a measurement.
{"material": "amorphous SiO₂/largely crystalline HfO₂ with an oxide layer of 75% Sr and 25% Lu", "family": "dipole layers between amorphous silica and largely crystalline hafnia", "design": {"dopant": "Sr", "codopant": "Lu", "share": 25}, "added_cations_1e14_per_cm2": {"Lu": 1.81, "Sr": 5.44}, "method": "Learned potentials made this structure. NEP89 quenched the two films, and PET-MAD relaxed them, and then, with every mass set to 25 u, melted the middle of the stack at 5000 K, held it at 3200 K for 4.5 ps, cooled it to 1400 K in 9 ps and then to 100 K, and relaxed it. r²SCAN at 500 eV (PAW, Γ point, dipole correction) then relaxed it for up to 12 steps, towards 0.12 eV/Å. Atoms tagged 0 stayed where the potentials put them, and those tagged 2 moved as one body. The undoped stacks' and crystalline oxides' values were calculated beforehand in the DFT code, with the same PAW files. A threshold shift is the vacuum step of a blank, which is the same stack with a layer of HfO₂, less this stack's.", "check_against_measurements": "This method missed its check: for six elements, differences between mean shifts were 0.32 V off, where 0.25 was allowed and predicting no change gives 0.44. That supports a large change's direction, and not its size. The other quantities are unchecked. No measured shift was compared for Lu. Measured with Sr alone, in other stacks: the most negative of five caps of unknown dose (Kirsch et al., Applied Physics Letters, 2008), whose shifts were 0.25 to 0.6 V in size (Sivasubramani et al., VLSI Symposium 2007).", "limits": "There is no silicon channel, gate metal or fixed charge, and the layer was put at the interface by hand. The potentials have no explicit long-range electrostatics. PET-MAD's energies favour large dipoles more than r²SCAN's do, so it probably exaggerates differences between layers. The slab's free faces can set its gap. The melt's height is fixed by an assumed volume for each oxide, which the added thickness mostly repeats.", "note": "This is one small glass. Its step scatters from glass to glass by 0.6 to 1.2 V, depending on the layer, so only the mean of many is a prediction. A state's shares are as the DFT code divides it among the atoms, and another division would give other shares.", "zero_of_the_shifts": "The blank only adds HfO₂ to HfO₂, which should shift nothing, yet its vacuum step lies 0.26 ± 0.05 V from that of the stack with no layer, for an unknown cause. So the zero of these shifts is unsure by about that much, and those from the blank were mostly more negative than the measured ones.", "threshold_shift_of_all_cells_V": {"mean": -1.041, "standard_error": 0.085, "cells": 128, "mean_from_the_stack_with_no_layer": -0.776}, "r2SCAN": {"vacuum_step_hafnia_less_silica_eV": -0.227, "slab_gap_eV": 3.821, "highest_filled_state_shares": {"Si": 0.0, "O": 0.96, "Hf": 0.04, "Sr": 0.0, "Lu": 0.0}, "lowest_empty_state_shares": {"Si": 0.1, "O": 0.6, "Hf": 0.07, "Sr": 0.21, "Lu": 0.02}, "threshold_shift_V": -1.389, "largest_force_left_eV_per_angstrom": 0.106, "dopants": {"Lu": {"effective_coordination_number": 5.5, "oxygen_bond_angstrom": 2.215, "share_of_its_oxygens_on_Si": 0.58, "share_of_its_oxygens_on_Hf": 0.67}, "Sr": {"effective_coordination_number": 5.47, "oxygen_bond_angstrom": 2.555, "share_of_its_oxygens_on_Si": 0.54, "share_of_its_oxygens_on_Hf": 0.57}}, "Si_O_Si_bridges": 40, "oxygens_on_one_Si": 16, "O_O_bonds": 0}, "structure_from_the_learned_potentials": {"cell_angstrom": [10.5, 10.5, 29.0], "elements": "Si O Si O O O O O O Si O O O O Si Si O Si O Si O O O O Si O Si Si O O Si O O Si Si Si O O O Si O Si O O O Si Si Si Si O O O O O O O O O O O Si Si O O Si O O Si O O O O Hf O O O O O O O O O O O Hf Hf Hf O Hf O O O O O Hf Hf O O Hf O Hf O O O Hf O O O O Hf Hf O O Hf O O O O Hf Hf O O Hf Hf O O Hf O O Hf O O O Hf Hf O O O Hf O Hf O Hf O Sr O Sr O O Lu O O Lu Sr Sr Sr O O Sr O O", "tags": "11101010110010101110000110000110000010011010110111100110111000100001110011112122211211121222111221212222121122212221211121121112211112211221222211111111111111111", "positions_angstrom": [[5.231, 9.498, 11.681], [10.236, 0.836, 10.271], [4.722, 4.157, 11.82], [9.895, 1.526, 6.256], [7.532, 4.374, 10.616], [2.95, 8.216, 5.534], [6.482, 8.601, 12.338], [3.954, 6.67, 8.959], [8.281, 1.996, 11.52], [8.887, 0.518, 11.134], [7.539, 0.433, 5.488], [5.524, 9.154, 5.459], [2.602, 8.539, 10.006], [8.316, 4.594, 7.9], [10.24, 7.228, 13.061], [4.426, 3.384, 8.782], [7.116, 7.364, 14.94], [7.159, 4.888, 8.981], [5.149, 5.718, 11.758], [0.412, 2.685, 6.799], [1.203, 8.597, 7.445], [1.874, 0.763, 8.424], [1.94, 2.366, 6.383], [7.043, 6.454, 9.208], [0.286, 5.024, 15.168], [10.326, 4.081, 6.234], [7.068, 9.426, 5.929], [8.041, 10.284, 8.529], [0.317, 2.795, 8.428], [5.204, 8.523, 10.279], [6.179, 6.331, 15.756], [9.375, 7.399, 7.48], [2.1, 6.208, 7.028], [9.219, 7.242, 5.862], [4.06, 9.236, 6.189], [2.875, 1.327, 7.234], [3.928, 9.234, 12.595], [3.12, 4.274, 8.454], [8.546, 5.795, 5.537], [7.93, 3.887, 14.966], [8.81, 7.158, 12.308], [1.636, 7.568, 6.256], [0.226, 5.796, 13.665], [5.764, 4.244, 8.429], [8.245, 3.87, 13.301], [7.487, 3.324, 11.93], [8.265, 1.59, 6.365], [4.037, 8.251, 9.198], [1.354, 7.582, 10.419], [5.952, 3.249, 12.433], [7.868, 10.208, 10.121], [0.289, 7.352, 5.329], [3.415, 0.221, 6.19], [1.068, 7.462, 12.032], [3.45, 4.024, 12.808], [9.588, 9.929, 8.193], [1.754, 2.309, 10.675], [7.834, 2.401, 15.579], [9.08, 10.172, 12.48], [7.849, 1.303, 7.943], [10.303, 8.498, 8.243], [2.657, 5.803, 8.503], [1.618, 6.068, 9.791], [7.112, 9.356, 7.561], [8.732, 4.411, 6.356], [4.313, 8.902, 7.74], [8.168, 8.371, 5.328], [0.924, 1.664, 9.48], [4.433, 3.327, 10.418], [10.479, 8.11, 9.795], [4.19, 2.051, 7.879], [7.878, 3.098, 5.863], [3.902, 1.554, 18.658], [7.17, 8.53, 19.609], [2.295, 8.318, 15.364], [0.436, 10.235, 16.48], [0.787, 4.313, 23.671], [4.036, 0.058, 19.953], [4.289, 4.313, 23.671], [0.788, 9.562, 23.672], [9.54, 1.904, 21.662], [7.389, 3.785, 18.143], [6.63, 4.78, 15.367], [7.789, 9.561, 23.671], [8.097, 1.944, 17.799], [2.686, 10.383, 15.404], [5.765, 0.408, 15.805], [4.29, 9.562, 23.671], [2.672, 8.972, 19.852], [6.04, 9.879, 21.852], [6.037, 1.906, 21.662], [9.54, 9.879, 21.851], [2.616, 0.788, 17.219], [9.36, 7.818, 17.539], [0.567, 8.163, 16.512], [2.538, 8.411, 23.242], [4.286, 7.122, 23.609], [3.158, 5.296, 17.57], [9.54, 3.162, 23.244], [9.244, 4.641, 15.565], [4.289, 5.747, 22.141], [7.791, 4.312, 23.672], [7.791, 7.12, 23.612], [4.29, 1.872, 23.619], [8.34, 9.304, 18.317], [2.539, 4.631, 21.853], [6.06, 6.685, 17.368], [4.284, 8.092, 19.022], [9.54, 4.626, 21.849], [6.039, 3.162, 23.245], [9.54, 8.411, 23.243], [7.356, 0.045, 17.157], [0.789, 7.12, 23.616], [4.29, 0.5, 22.146], [2.533, 7.157, 21.658], [4.392, 5.708, 20.091], [0.79, 1.871, 23.617], [7.405, 1.763, 19.674], [5.97, 6.978, 19.478], [7.925, 8.754, 13.72], [2.541, 1.909, 21.664], [4.564, 9.421, 16.179], [0.746, 1.089, 18.172], [2.539, 3.164, 23.246], [2.141, 2.671, 18.794], [1.034, 5.434, 19.905], [2.742, 4.601, 19.344], [6.04, 4.629, 21.854], [6.04, 7.155, 21.66], [6.496, 3.51, 19.911], [7.414, 5.52, 20.008], [1.832, 8.233, 18.106], [5.421, 0.509, 11.367], [7.79, 0.497, 22.144], [0.789, 5.749, 22.142], [9.992, 2.58, 17.632], [4.205, 1.198, 14.767], [7.789, 1.87, 23.614], [0.791, 0.499, 22.145], [9.405, 0.36, 18.76], [7.791, 5.746, 22.142], [9.542, 7.154, 21.66], [6.039, 8.412, 23.242], [2.54, 9.883, 21.854], [3.386, 1.254, 12.321], [7.268, 10.342, 14.55], [1.154, 3.998, 12.164], [1.614, 0.677, 14.004], [1.278, 10.476, 19.792], [6.871, 6.813, 11.184], [5.286, 1.786, 17.246], [4.614, 6.324, 15.284], [3.702, 7.395, 17.044], [9.823, 0.937, 14.602], [9.519, 5.277, 18.46], [3.428, 7.13, 13.382], [0.683, 6.109, 16.276], [1.256, 3.809, 14.829], [3.723, 3.743, 15.565], [4.579, 3.228, 19.528], [9.988, 8.255, 14.314]]}, "structure_after_r2SCAN": {"cell_angstrom": [10.5, 10.5, 29.0], "elements": "Si O Si O O O O O O Si O O O O Si Si O Si O Si O O O O Si O Si Si O O Si O O Si Si Si O O O Si O Si O O O Si Si Si Si O O O O O O O O O O O Si Si O O Si O O Si O O O O Hf O O O O O O O O O O O Hf Hf Hf O Hf O O O O O Hf Hf O O Hf O Hf O O O Hf O O O O Hf Hf O O Hf O O O O Hf Hf O O Hf Hf O O Hf O O Hf O O O Hf Hf O O O Hf O Hf O Hf O Sr O Sr O O Lu O O Lu Sr Sr Sr O O Sr O O", "tags": "11101010110010101110000110000110000010011010110111100110111000100001110011112122211211121222111221212222121122212221211121121112211112211221222211111111111111111", "positions_angstrom": [[5.382, 9.542, 11.574], [10.308, 0.867, 10.24], [4.815, 4.199, 11.798], [9.895, 1.526, 6.256], [7.59, 4.367, 10.529], [2.95, 8.216, 5.534], [6.65, 8.676, 12.214], [3.954, 6.67, 8.959], [8.367, 2.0, 11.523], [8.974, 0.537, 11.088], [7.539, 0.433, 5.488], [5.524, 9.154, 5.459], [2.652, 8.582, 9.981], [8.316, 4.594, 7.9], [10.384, 7.248, 12.978], [4.426, 3.384, 8.782], [7.292, 7.41, 14.738], [7.153, 4.901, 8.955], [5.26, 5.745, 11.698], [0.412, 2.685, 6.799], [1.203, 8.597, 7.445], [1.874, 0.763, 8.424], [1.94, 2.366, 6.383], [7.049, 6.469, 9.163], [0.416, 5.142, 15.102], [10.326, 4.081, 6.234], [7.068, 9.426, 5.929], [8.041, 10.284, 8.529], [0.317, 2.795, 8.428], [5.264, 8.488, 10.243], [6.307, 6.414, 15.526], [9.375, 7.399, 7.48], [2.1, 6.208, 7.028], [9.219, 7.242, 5.862], [4.06, 9.236, 6.189], [2.875, 1.327, 7.234], [4.113, 9.361, 12.553], [3.12, 4.274, 8.454], [8.546, 5.795, 5.537], [8.078, 4.043, 14.786], [8.963, 7.16, 12.219], [1.636, 7.568, 6.256], [0.446, 5.829, 13.554], [5.764, 4.244, 8.429], [8.4, 4.011, 13.127], [7.58, 3.357, 11.85], [8.265, 1.59, 6.365], [4.074, 8.243, 9.19], [1.397, 7.629, 10.372], [6.057, 3.277, 12.383], [7.933, 10.213, 10.12], [0.289, 7.352, 5.329], [3.415, 0.221, 6.19], [1.183, 7.584, 11.982], [3.55, 4.069, 12.785], [9.588, 9.929, 8.193], [1.853, 2.362, 10.598], [8.037, 2.538, 15.336], [9.27, 10.179, 12.395], [7.849, 1.303, 7.943], [10.303, 8.498, 8.243], [2.657, 5.803, 8.503], [1.617, 6.118, 9.752], [7.112, 9.356, 7.561], [8.732, 4.411, 6.356], [4.313, 8.902, 7.74], [8.168, 8.371, 5.328], [0.975, 1.7, 9.463], [4.486, 3.339, 10.417], [10.497, 8.141, 9.791], [4.19, 2.051, 7.879], [7.878, 3.098, 5.863], [4.083, 1.769, 18.36], [7.368, 8.785, 19.33], [2.461, 8.474, 15.104], [0.689, 10.407, 16.189], [1.05, 4.581, 23.352], [4.304, 0.288, 19.636], [4.551, 4.582, 23.352], [1.051, 9.831, 23.353], [9.803, 2.172, 21.343], [7.559, 3.98, 17.837], [6.72, 4.859, 15.132], [8.051, 9.83, 23.352], [8.309, 2.15, 17.54], [2.84, 10.563, 15.094], [5.922, 0.557, 15.57], [4.552, 9.83, 23.352], [2.919, 9.202, 19.573], [6.302, 10.148, 21.533], [6.3, 2.174, 21.343], [9.802, 10.147, 21.532], [2.819, 1.111, 16.834], [9.534, 8.038, 17.279], [0.762, 8.333, 16.293], [2.8, 8.68, 22.923], [4.548, 7.39, 23.29], [3.368, 5.494, 17.318], [9.802, 3.43, 22.925], [9.329, 4.875, 15.405], [4.552, 6.015, 21.822], [8.053, 4.581, 23.353], [8.054, 7.389, 23.293], [4.553, 2.14, 23.299], [8.565, 9.536, 18.072], [2.801, 4.899, 21.534], [6.214, 6.818, 17.113], [4.507, 8.305, 18.758], [9.802, 4.894, 21.53], [6.302, 3.43, 22.926], [9.802, 8.679, 22.924], [7.554, 0.248, 16.913], [1.051, 7.388, 23.297], [4.553, 0.768, 21.827], [2.796, 7.426, 21.339], [4.665, 5.909, 19.778], [1.052, 2.14, 23.298], [7.672, 2.01, 19.419], [6.208, 7.209, 19.183], [8.093, 8.822, 13.596], [2.803, 2.178, 21.344], [4.709, 9.602, 15.969], [0.974, 1.348, 17.856], [2.801, 3.432, 22.927], [2.338, 2.915, 18.489], [1.284, 5.684, 19.622], [2.978, 4.808, 19.089], [6.303, 4.898, 21.534], [6.302, 7.423, 21.341], [6.704, 3.746, 19.621], [7.662, 5.76, 19.692], [2.05, 8.45, 17.854], [5.569, 0.52, 11.111], [8.053, 0.765, 21.825], [1.051, 6.017, 21.823], [10.19, 2.815, 17.336], [4.401, 1.324, 14.476], [8.051, 2.139, 23.295], [1.053, 0.767, 21.826], [9.655, 0.588, 18.456], [8.054, 6.014, 21.823], [9.805, 7.423, 21.341], [6.301, 8.68, 22.922], [2.802, 10.151, 21.535], [3.6, 1.341, 12.075], [7.435, 10.433, 14.356], [1.198, 3.681, 12.424], [1.757, 0.98, 13.735], [1.56, 10.751, 19.458], [6.995, 6.83, 11.15], [5.476, 1.98, 16.96], [4.76, 6.469, 15.033], [3.889, 7.585, 16.79], [9.951, 1.049, 14.428], [9.737, 5.481, 18.262], [3.504, 7.198, 13.183], [0.846, 6.26, 16.154], [1.314, 3.851, 14.867], [3.855, 3.806, 15.443], [4.794, 3.416, 19.226], [10.144, 8.291, 14.212]]}, "run_times": ["melt and quench of 2 cells with the learned potential PET-MAD, 64 runs (161 atoms): 2,335 to 5,266 s each on 4 vCPUs (AMD EPYC, Intel Xeon).", "r²SCAN relaxation, 128 runs (161 atoms): 110 to 1,275 s each on 16 vCPUs (AMD EPYC, Intel Xeon).", "HSE06 single point, 4 runs (161 atoms): 382 to 676 s each on 16 vCPUs (AMD EPYC)."]}